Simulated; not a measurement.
{"property": "hyperfine couplings of a paramagnetic defect, as ESR and ENDOR would see them", "host": "quartz-type GeO₂", "formula": "GeO2", "defect": "Al on a site of Ge next to Hf on a site of Ge", "symbol": "Al_Ge–Hf_Ge", "charge": 0, "spin_S": "1/2", "method": "Every coupling is calculated by DFT, and not measured, in the plane-wave PAW program VASP 6.6.1 (a patched build), with the tensors as in Szász, Hornos, Marsman and Gali (Phys. Rev. B 88, 075202). Each is under its method's name: the screened hybrid HSE06; DD-PBE0, an unscreened hybrid with a share of 1/ε∞ = 0.339 of exact exchange (with ε∞ from r²SCAN in our DFT code); the meta-GGA r²SCAN; or the GGA PBEsol. With less exact exchange a trapped carrier tends to spread further. The cell has 126 sites, on r²SCAN's lattice from our DFT code, with the Γ point alone, a cutoff of 400 eV and the PAW files Al_GW, Ge_d_GW, Hf_sv and O. The starting structure and the spin came from an earlier search over sites, shapes and spins, in r²SCAN and HSE06 in our DFT code. HSE06 relaxed it at that spin, aiming at forces under 0.05 eV/Å. Each method was then made self-consistent at that one structure and spin, from HSE06's orbitals. The contact term includes VASP's perturbative term for the core's polarisation at O, which VASP finds with a GGA's potential in every method. It leaves out the frozen core's polarisation at Al, Ge and Hf. No quadrupole coupling is given for Hf, as the field gradient there depends too much on the PAW file or on spin–orbit coupling. The calculation is scalar-relativistic, with no spin–orbit coupling, and so has no g shift and no orbital term. It has no vibrations either. Nuclear spins, moments and abundances are from EasySpin's table, after Stone (IAEA INDC(NDS)-0658 and 0650).", "lab_check": "For nuclei other than transition-metal guests' own, the method passed its check against 73 measured couplings of 45 centres: HSE06's median error in a coupling's size was 7%, with 65 within 30%. DD-PBE0's was 7%, r²SCAN's 10% and PBEsol's 19%. HSE06's median error in 16 measured quadrupole couplings' sizes was 8%, and 58 of 71 centres had the point group of their source's model. Signs weren't checked, and many of the measured values were read from abstracts or from others' tables. Another 8 measured centres have no finished calculation.", "known_error": "In tests in HSE06 on a few centres, the largest coupling of the atom with the most spin changed by up to 7% in a cell twice as large (5 centres, in SiC, AlN, Si₃N₄ and HfO₂), by up to 3% with a higher cutoff and finer grids (9 centres), and by under 1% when relaxed further (10). In the first two of those tests, weaker couplings changed by up to 11% and 6%. All of those were at the Γ point. For five more centres in smaller cells of InGaZnO₄, In₂O₃ and ZnO, three of them at a mean-value point, the higher cutoff and finer grids changed none by over 4%. In narrower gaps the spin reaches further, and the errors are larger: for Se⁺ in Si, in PBEsol, 512 sites on a mesh changed the nearest Si's coupling by about 20%, and a weaker one by over a factor of two. Each PAW file was tested on a few small radicals or free ions, against all-electron X2C in PySCF in the same functional, with the coupling's operator by our own code. Each isotope below has VASP's error in a for the worst test with s-like spin, and for the worst with pure p or d spin, whose a comes from polarisation alone, where there was such a test. Those errors are percentages of the all-electron HSE06 value, and a positive one lies on the side away from zero. With p or d spin, much of r²SCAN's and PBEsol's difference from HSE06 in a is this error in the core's treatment, so b and the atoms' spins compare the functionals more fairly. The field gradients weren't tested in that way. Quadrupole couplings of B, Zn, Ga, Ge and In may be somewhat off. Searching 61 defects again, with three times the random moves, found a lower state at 7 of their 183 stable charges (4%).", "definitions": "Couplings are for H = S·A·I, with the state's whole spin S, and include the sign of the isotope's magnetic moment. The isotropic part a is the contact term. The axial part b is half of the dipolar principal value of largest size, so an axial tensor has a + 2b along its axis and a − b across it. At g = 2, 28.0 MHz splits a line by 1 mT. Vzz is the electric field gradient's principal value of largest size, and η is |Vxx − Vyy|/|Vzz|. In the methods other than HSE06, b and Vzz are from the principal values whose axes lie nearest to HSE06's. An atom's spin is the net spin, in electrons, of all the space that is nearer to it than to any other atom, so a vacancy's is shared among its neighbours. The parts by angular momentum are those within its PAW sphere, which misses much of a diffuse orbital and can take in some of a neighbour's. Places are in Å from the defect's middle. They and the axes are in the Cartesian frame of the primitive cell below. A small v is a vacancy.", "notes": ["DD-PBE0 gathers the spin more tightly, and has a force of 0.5 eV/Å at this structure. In a host that screens so weakly HSE06 can still spread a hole too far.", "The quadrupole coupling of Al may be somewhat too small, through its PAW file."], "structure_in_HSE06": {"in_words": "One Al lies 0.44 Å from a 4-fold site of Ge, with 4 O at 1.71 to 1.81 Å. One Hf lies on a 4-fold site of Ge, with 4 O at 1.91 to 2.03 Å. Those two atoms are 3.46 Å apart.", "atoms_as_element_x_y_z_spin": ["Al 1.35 0.36 1.01 -0.01", "Hf -1.35 -0.36 -1.01 -0.01", "O 2.89 0.55 0.29 0.02", "O 0.46 1.77 1.37 0.00", "O 0.93 -0.87 2.18 0.25", "O 0.49 -0.64 -0.23 0.70", "O -2.43 0.38 0.39 0.01", "O -2.14 -1.96 -1.70 0.00", "O -1.51 0.87 -2.48 0.00"]}, "spin_on_all_atoms_by_element": {"HSE06": {"Al": -0.01, "Ge": 0.0, "Hf": -0.01, "O": 1.02}, "DD-PBE0": {"Al": -0.01, "Ge": 0.0, "Hf": -0.01, "O": 1.02}, "r²SCAN": {"Al": -0.01, "Ge": -0.01, "Hf": -0.01, "O": 1.03}, "PBEsol": {"Al": -0.01, "Ge": 0.0, "Hf": 0.0, "O": 1.02}}, "isotopes": {"²⁷Al": {"I": "5/2", "γ/2π_MHz/T": 11.103, "Q_barn": 0.1466, "natural_abundance_percent": 100.0, "tests_on_radicals": {"with s-like spin": {"all_electron_a_in_HSE06_MHz": 640, "VASP's_error_percent": {"HSE06": -1, "r²SCAN": -5, "PBEsol": 0}}, "with pure p spin": {"all_electron_a_in_HSE06_MHz": -118, "VASP's_error_percent": {"HSE06": 4, "r²SCAN": 11, "PBEsol": -4}}, "VASP's_error_in_b_in_HSE06_percent": 0}}, "¹⁷⁷Hf": {"I": "7/2", "γ/2π_MHz/T": 1.728, "Q_barn": 3.37, "natural_abundance_percent": 18.6, "tests_on_radicals": {"with pure d spin": "none", "with s-like spin": {"all_electron_a_in_HSE06_MHz": 511, "VASP's_error_percent": {"HSE06": 10, "r²SCAN": 10, "PBEsol": 12}}, "VASP's_error_in_b_in_HSE06_percent": -7}}, "¹⁷O": {"I": "5/2", "γ/2π_MHz/T": -5.774, "Q_barn": -0.0256, "natural_abundance_percent": 0.038, "tests_on_radicals": {"with s-like spin": {"all_electron_a_in_HSE06_MHz": -275, "VASP's_error_percent": {"HSE06": 3, "r²SCAN": 15, "PBEsol": 6}}, "with pure p spin": {"all_electron_a_in_HSE06_MHz": -58.8, "VASP's_error_percent": {"HSE06": 5, "r²SCAN": 69, "PBEsol": 19}}, "VASP's_error_in_b_in_HSE06_percent": 2}}, "⁷³Ge": {"I": "9/2", "γ/2π_MHz/T": -1.49, "Q_barn": -0.19, "natural_abundance_percent": 7.73, "tests_on_radicals": {"with s-like spin": {"all_electron_a_in_HSE06_MHz": -209, "VASP's_error_percent": {"HSE06": -3, "r²SCAN": -4, "PBEsol": 0}}, "with pure p spin": {"all_electron_a_in_HSE06_MHz": -60.2, "VASP's_error_percent": {"HSE06": -12, "r²SCAN": -18, "PBEsol": 1}}, "VASP's_error_in_b_in_HSE06_percent": -1}}}, "about_the_shells": "No symmetry was imposed on the runs. The approximate point group has those of the crystal's operations that keep the nearby atoms within 0.07 Å (0.2 Å in a flexible network, if its bonds match), and the main spins and their couplings within 15%, in HSE06 or on a mesh if one was run. Spins and tensors are averaged over it, since the supercell and its k-point often have less symmetry than the defect. Where they split like nuclei by more than that, the group found is too low. A shell is the nuclei of one element that lie about as far from the defect's middle and whose principal values match within about 5% of the largest, by symmetry or by chance. Its values are their mean, and its place, neighbours and axis are those of one of them. Only the defect's own atoms, those with the most spin and the most strongly coupled are given, and none that lies nearly as close to the defect's image in the next cell. The values are for one frozen structure, whose spin can be gathered on fewer atoms than ESR finds. A real centre that hops or tunnels between like distortions shows their average, and one on another of the host's sites may differ.", "approximate_point_group": "C1", "shells": [{"nucleus": "²⁷Al", "count": 1, "role": "the defect's own", "place_Å": "1.35 0.36 1.01", "from_the_nearest_atom_with_the_most_spin_Å": 1.81, "neighbours": "4 O at 1.71 to 1.81 Å", "spin_on_each_atom": {"HSE06": -0.013, "DD-PBE0": -0.013, "r²SCAN": -0.013, "PBEsol": -0.009}, "spin_in_its_sphere_in_HSE06": {"s": -0.003, "p": -0.007, "d": -0.003}, "isotropic_a_MHz": {"HSE06": -29.4, "DD-PBE0": -29.8, "r²SCAN": -29.0, "PBEsol": -26.2}, "axial_b_MHz": {"HSE06": 0.73, "DD-PBE0": 0.92, "r²SCAN": 0.49, "PBEsol": 0.45}, "principal_values_in_HSE06_MHz": [-30.3, -29.9, -27.9], "axis_of_b_in_HSE06": "0.43 0.45 0.78", "quadrupole_coupling_eQVzz/h_MHz": {"HSE06": 13.8, "DD-PBE0": 14.4, "r²SCAN": 12.8, "PBEsol": 12.4}, "η_in_HSE06": 0.59}, {"nucleus": "¹⁷⁷Hf", "count": 1, "role": "the defect's own", "place_Å": "-1.35 -0.36 -1.01", "from_the_nearest_atom_with_the_most_spin_Å": 2.03, "neighbours": "4 O at 1.91 to 2.03 Å", "spin_on_each_atom": {"HSE06": -0.005, "DD-PBE0": -0.005, "r²SCAN": -0.007, "PBEsol": -0.004}, "spin_in_its_sphere_in_HSE06": {"s": -0.001, "p": 0.001, "d": -0.009}, "isotropic_a_MHz": {"HSE06": -23.1, "DD-PBE0": -25.6, "r²SCAN": -23.0, "PBEsol": -19.5}, "axial_b_MHz": {"HSE06": 4.43, "DD-PBE0": 4.47, "r²SCAN": 4.51, "PBEsol": 4.87}, "principal_values_in_HSE06_MHz": [-28.1, -27.0, -14.2], "axis_of_b_in_HSE06": "0.73 0.39 -0.56"}, {"nucleus": "¹⁷O", "count": 1, "role": "the one with the most spin in HSE06", "place_Å": "0.49 -0.64 -0.23", "neighbours": "1 Al at 1.81 Å and 1 Hf at 2.03 Å", "spin_on_each_atom": {"HSE06": 0.703, "DD-PBE0": 0.774, "r²SCAN": 0.621, "PBEsol": 0.526}, "spin_in_its_sphere_in_HSE06": {"s": 0.01, "p": 0.563}, "isotropic_a_MHz": {"HSE06": -42.4, "DD-PBE0": -49.7, "r²SCAN": -73.5, "PBEsol": -20.2}, "core's_part_of_a_in_HSE06_MHz": 88.9, "axial_b_MHz": {"HSE06": -105, "DD-PBE0": -115, "r²SCAN": -93.4, "PBEsol": -76.7}, "principal_values_in_HSE06_MHz": [-253, 63.3, 62.1], "axis_of_b_in_HSE06": "-0.27 -0.49 0.83", "quadrupole_coupling_eQVzz/h_MHz": {"HSE06": -12.3, "DD-PBE0": -13.6, "r²SCAN": -10.7, "PBEsol": -8.58}, "η_in_HSE06": 0.23}, {"nucleus": "¹⁷O", "count": 1, "place_Å": "0.93 -0.87 2.18", "from_the_nearest_atom_with_the_most_spin_Å": 2.46, "neighbours": "1 Ge at 1.74 Å and 1 Al at 1.75 Å", "spin_on_each_atom": {"HSE06": 0.255, "DD-PBE0": 0.2, "r²SCAN": 0.286, "PBEsol": 0.299}, "spin_in_its_sphere_in_HSE06": {"s": 0.006, "p": 0.221}, "isotropic_a_MHz": {"HSE06": -30.8, "DD-PBE0": -33.2, "r²SCAN": -41.3, "PBEsol": -16.4}, "core's_part_of_a_in_HSE06_MHz": 36.0, "axial_b_MHz": {"HSE06": -42.4, "DD-PBE0": -34.4, "r²SCAN": -46.5, "PBEsol": -46.3}, "principal_values_in_HSE06_MHz": [-116, 11.7, 11.6], "axis_of_b_in_HSE06": "0.31 0.34 0.89", "quadrupole_coupling_eQVzz/h_MHz": {"HSE06": 4.5, "DD-PBE0": 3.95, "r²SCAN": 4.68, "PBEsol": 4.77}, "η_in_HSE06": 0.98}, {"nucleus": "⁷³Ge", "count": 1, "place_Å": "1.89 -2.21 2.73", "from_the_nearest_atom_with_the_most_spin_Å": 3.62, "neighbours": "4 O at 1.73 to 1.75 Å", "spin_on_each_atom": {"HSE06": -0.002, "DD-PBE0": -0.002, "r²SCAN": -0.003, "PBEsol": -0.002}, "spin_in_its_sphere_in_HSE06": {"s": -0.002, "p": -0.004, "d": 0.003}, "isotropic_a_MHz": {"HSE06": 7.23, "DD-PBE0": 5.98, "r²SCAN": 8.94, "PBEsol": 7.9}, "axial_b_MHz": {"HSE06": -0.11, "DD-PBE0": -0.11, "r²SCAN": -0.07, "PBEsol": -0.07}, "principal_values_in_HSE06_MHz": [7.41, 7.28, 7.01], "axis_of_b_in_HSE06": "-0.51 0.83 0.23", "quadrupole_coupling_eQVzz/h_MHz": {"HSE06": 11.3, "DD-PBE0": 12.4, "r²SCAN": 10.7, "PBEsol": 10.4}, "η_in_HSE06": 0.9}], "agreement_between_methods": {"about": "Each is against HSE06. The overlap is 1 − Σ|s − s′|/Σ(|s| + |s′|) over all atoms, and is 1 where their spins are the same. The counts and the mean are over the shells above that have a principal value of 5 MHz or more in HSE06, and the mean is of the changes' sizes, in the principal value whose axis lies nearest to that of HSE06's largest.", "DD-PBE0": {"overlap_of_the_atoms'_spins": 0.93, "shells_with_the_same_sign_of_a": "5 of 5", "same_strongest_shell": true, "mean_change_in_the_largest_principal_value_percent": 10}, "r²SCAN": {"overlap_of_the_atoms'_spins": 0.92, "shells_with_the_same_sign_of_a": "5 of 5", "same_strongest_shell": true, "mean_change_in_the_largest_principal_value_percent": 9}, "PBEsol": {"overlap_of_the_atoms'_spins": 0.83, "shells_with_the_same_sign_of_a": "5 of 5", "same_strongest_shell": true, "mean_change_in_the_largest_principal_value_percent": 13}}, "host_crystal": {"space_group": "P3_121", "primitive_cell_Å": ["4.9873 0.0000 0.0000", "-2.4936 4.3191 0.0000", "0.0000 0.0000 5.6746"], "supercell_matrix": [[0, 1, -2], [2, -1, 0], [-3, -2, 0]], "nearest_image_Å": 12.4}, "run_times": ["a rough start in PBEsol or PBEsol+U, an HSE06 relaxation, and the couplings in HSE06 and then in the three other methods, in VASP (126 atoms): 5,529 s on 16 vCPUs (AMD EPYC)."]}